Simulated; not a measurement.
{"formula": "Nb4Re", "space_group": "R-3m", "property": "Bader charges", "method": {"name": "r²SCAN, with Bader's analysis of the density", "program": "our DFT code", "known_error": "In our tests on over 100 crystals, our DFT code's and VASP's mean charges of an element differed by 0.01 e in the median, and by about 0.3 e at most, in perchlorates, where our DFT code's match a calculation with all the electrons."}, "notes": ["Sites are numbered by element in the order of the structure's list, and are given only where an element's atoms differ by 0.05 e or more.", "A Bader charge is not an oxidation state: in a salt it's usually smaller, and in an alloy it also counts how the atoms share the space.", "Our own script averages the atoms' charges, and gives any maximum of the density on a bond between two like atoms of a non-metal or metalloid to those atoms.", "Electrons between the atoms, as in an electride, count as an atom's unless the density has a maximum there.", "The values leave out spin–orbit coupling."], "values": {"mean_charges_e": {"Nb": 0.41, "Re": -1.62}, "charges_of_unlike_sites_e": {"Nb1": 0.28, "Nb2": 0.53}, "mean_basin_volumes_Å3": {"Nb": 15.8, "Re": 22.4}}, "structure": {"cell": {"a": 4.558, "c": 14.307}, "sites": [["Nb", "6c", 0, 0, 0.1962], ["Nb", "6c", 0, 0, 0.3966], ["Re", "3a", 0, 0, 0]], "relaxed_in": "r²SCAN", "starting_structure": "a calculated one from the Alexandria database"}, "ground_state": {"method": "r²SCAN", "program": "our DFT code", "energy_above_hull_meV_per_atom": 0, "magnetic_order": "none"}, "run_times": {"this_property": ["Our DFT code, r²SCAN single point with Bader charges (5 atoms, 11×11×11 k-mesh): 9 s on 4 vCPUs (AMD EPYC)."]}}